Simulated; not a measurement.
{"formula": "La4NS3Cl3", "space_group": "P6_3mc", "property": "refractive index and optical absorption", "method": {"name": "r²SCAN by independent particles, moved to HSE06's gap, without excitons, local fields, phonons or spin–orbit coupling", "program": "dft", "known_error": "In our tests on 54 crystals with direct gaps over 1.2 eV, it missed the refractive index measured below the gap by 3% on average, while Abbe numbers were about a quarter too high, and absorption near the edge was often only half the measured."}, "notes": ["r²SCAN misplaces the f levels of La, so the transitions from or to them are unreliable.", "Coordinates of k are in the reciprocal axes of the conventional cell.", "The remaining notes are on the crystal's structure and ground state.", "The gap in r²SCAN is typically 20 to 30% too narrow, by our tests."], "values": {"refractive_index_at_long_wavelengths": 2.26, "electronic_permittivity": 5.1, "refractive_index_at_589_nm": 2.35, "refractive_index_at_589_nm_by_polarisation": {"across c": 2.34, "along c": 2.38}, "birefringence_at_long_wavelengths": 0.031, "birefringence_at_589_nm": 0.04, "abbe_number": 18, "onset_of_direct_absorption_at_1_per_μm_eV": 4.15, "onset_above_band_gap_eV": 0.11, "onset_of_direct_absorption_at_10_per_μm_eV": 4.35, "direct_absorption_at_589_nm_per_μm": 0, "efficiency_of_an_ideal_solar_cell_0.5_μm_thick_by_direct_absorption_percent": 0.0}, "structure": {"cell": {"a": 9.456, "c": 7.032}, "sites": [["La", "2b", "1/3", "2/3", 0], ["La", "6c", 0.2011, 0.7989, 0.4583], ["N", "2b", "1/3", "2/3", 0.3443], ["S", "6c", 0.4685, 0.5315, 0.7392], ["Cl", "6c", 0.1312, 0.8688, 0.0673]], "relaxed_in": "r²SCAN", "starting_structure": "a calculated one from the Materials Project"}, "ground_state": {"method": "r²SCAN", "program": "dft", "energy_above_hull_meV_per_atom": 0, "magnetic_order": "none"}, "notes_on_the_results": {"notes": ["Every transition is moved up by 0.69 eV, which makes the least direct gap 4.05 eV, as in HSE06. That is also its band gap.", "The transition across r²SCAN's least direct gap, at a point near k = (0.08, 0.03, 0), is forbidden or nearly so: its Kane energy 2|p|²/m is under 0.01 eV. The first transition at that point whose mean Kane energy is 1 eV or more lies 0.33 eV higher.", "Some polarisation reaches 1 per μm at 4.12 eV, and at 4.27 eV all of them do, a spread of 0.15 eV. By axis, it is first reached at 4.27 eV across c and 4.12 eV along c.", "Up to 11 eV, the mean ε₂, smoothed, has peaks of 8.0 at 5.7 eV, 7.1 at 6.4 eV and 6.9 at 7.9 eV.", "The onsets share the error of HSE06's gap. In our tests on crystals other than halides to which it gave 4 to 6 eV, HSE06 missed 14 measured band gaps by 0.4 eV on average, nearly always too narrow, and 28 edges of absorption by as much, either way."]}, "run_times": {"this_property": ["HSE06 single point with band energies (22 atoms, 12 k-points, bands at 6 k-points): 59 s on 16 vCPUs (AMD EPYC).", "r²SCAN single point with independent-particle optics, 2 runs (22 atoms, 36 k-points): 54 s (1 k-point for the optics, 140 empty bands) and 24 min (196 empty bands) on 4 vCPUs (AMD EPYC).", "Together these used 1.9 vCPU-hours."]}}